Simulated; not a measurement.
{"property": "adsorption energy", "adsorbate": "InMe3", "adsorbate_name": "trimethylindium", "adsorbate_formula": "C3H9In", "surface": "Ru(0001), with a quarter layer of O in hcp hollows (2×2)", "series": ["Adsorption of the compounds MMe3 on Ru(0001), with a quarter layer of O in hcp hollows (2×2), changing the central atom M", "Adsorption of InMe3 on metals with adsorbed O, changing the metal, with its usual cover of O", "Adsorption of InMe3 on the metals, nitrides and oxides that meet in selective deposition, changing the surface", "Adsorption of InMe3 on Ru(0001), changing how the surface is ended"], "definition": "The energy of the slab with one adsorbate, less those of the relaxed clean slab and the free adsorbate, so that a negative one means binding. It has no zero-point, thermal or spin–orbit term.", "method": "Plane-wave PAW DFT, with a dipole correction and Gaussian smearing of 0.2 eV, extrapolated to none. r²SCAN+rVV10 relaxed the slabs at a cutoff of 570 eV with a shifted 2×2 mesh, and their energies are single points with a shifted 3×3 mesh. rev-vdW-DF2 and vdW-DF2 each relaxed the lowest structure and its references again, with no search of its own (so a looser form may be lower in it) and with the slab scaled to its own lattice, at 510 eV (570 for vdW-DF2). The free adsorbate is in a box, at Γ with 0.01 eV of smearing, relaxed from a conformer that the learned potential OrbMol chose. The DFT code's cutoffs are the middle of a smooth edge, and its single points have its search for lower electronic states. The slab's runs have no spin.", "slab": "The slab was cut from the bulk crystal, with 4 atomic layers. The lowest 2 are held at the bulk's places. Its cell has 64 Ru and 4 O, and one adsorbate on one side, which is 0.99 per nm².", "search": "The learned potential PET-MAD with D3 and another learned potential proposed poses from 240 starts and 48 further moves. DFT took a few steps in 12 trials, and went on to relax 5. The search was for the whole molecule, and didn't look for its reactions, whose products may lie much lower. Starts were put in contact, so a barrier may lie between the gas and a structure here.", "known_errors": "This sort of face wasn't checked against measurements. On others r²SCAN+rVV10 mostly bound small adsorbates too strongly, with mean errors of 23% for atoms, radicals and CO on bare metals, 31% for other molecules there and 41% on bare conducting compounds. Against the RPA on its own structures, on Cu, Ru, Mo and TiN, r²SCAN+rVV10 bound molecules more strongly by 0.42 eV on average (44%, in 38 cases), and atoms and radicals by 0.45 eV (12%, in 17). rev-vdW-DF2 did so by 21% and 13%. In 70 random cases, two searches that were at least as thorough as this one differed by over 0.05 eV in five (by up to 1.2 eV, or about 50%), and in a sixth only one of them found a minimum with the molecule whole. So a lower structure is missed in a few per cent or more. In 25 cases, 1.3 to 2 times the area moved the energy by 0.02 eV on average (1%), and 0.19 at most. On ten metallic faces two more held layers moved CO's and O's energies by 0.06 eV on average (2%), and by 0.13 at most.", "adsorption_energy_eV": {"r²SCAN+rVV10": -1.43, "rev-vdW-DF2": -1.11, "vdW-DF2": -0.73}, "agreement": "The 3 functionals agree on the sign. They span 0.70 eV, or 49% of r²SCAN+rVV10's value.", "lower_product_from_another_start": {"about": "So in r²SCAN+rVV10 the whole adsorbate is at best metastable. The barrier to this wasn't calculated and may be high, and other products may lie lower.", "binding": "It is split into CH3In (bonded to the surface's Ru) and 2 × CH3 (bonded to the surface's Ru). Within the adsorbate 2 In–C bonds opened.", "energy_from_the_same_zero_eV": {"r²SCAN+rVV10": -2.93, "rev-vdW-DF2": -2.71, "vdW-DF2": -1.85}}, "log10_of_the_desorption_rate_per_s": {"about": "Only an estimate, which takes the binding energy for the barrier. Its prefactor of 1e16 per second is assumed, and could be off by two or three powers of ten. Each 0.1 eV of error in the energy is about another, and r²SCAN+rVV10 mostly binds too strongly, so the true rate is probably higher, and may lie outside the range. A reaction may come first.", "150 °C": {"r²SCAN+rVV10": -1, "range_over_the_functionals": [-1, 7]}, "300 °C": {"r²SCAN+rVV10": 3, "range_over_the_functionals": [3, 10]}}, "in_r²SCAN+rVV10": {"geometry": {"about": "A bond here is a distance within 0.4 Å of the sum of two covalent radii, or 0.3 Å with H.", "binding": "Its In is bonded to 3 Ru of the surface, in a hollow with no atom of the next layer beneath it.", "bonds_to_the_surface": {"adsorbate In (which had bonds to 3 C) to surface Ru (which had 1 O among its neighbours)": {"ang": [3.02, 3.02, 3.03], "bond_index_ICOBI": [0.17, 0.17, 0.17]}}, "height_of_its_lowest_In_over_the_outermost_O_ang": 1.49, "its_most_changed_bonds_free_and_adsorbed_ang": {"In–C": [[2.169, 2.217], [2.169, 2.217], [2.169, 2.215]], "C–H": [[1.089, 1.111], [1.091, 1.11], [1.091, 1.109], [1.093, 1.089]]}, "angles_free_and_adsorbed_deg": {"at its bonded In": [[119.3, 120.0, 120.7], [117.3, 117.5, 117.6]]}, "largest_move_in_the_slab_but_for_H_ang": {"Ru": 0.03}, "shortest_distance_to_its_periodic_images_ang": 5.58}, "parts_of_the_energy_eV": {"straining_the_slab": 0.03, "straining_the_adsorbate": 0.23, "between_its_periodic_images_without_the_slab": 0.0, "joining_the_two_in_those_shapes": -1.69}, "rVV10's_term_within_the_whole_eV": -0.68, "bader_charges_e": {"net_on_the_adsorbate's_atoms": -0.01, "at_its_closest_bonds_before_and_after": {"adsorbate In (which had bonds to 3 C)": [1.23, 1.11], "surface Ru (which had 1 O among its neighbours)": [0.24, 0.21]}}, "dipole_of_the_free_adsorbate_debye": 0.01, "work_function_clean_and_covered_eV": [5.29, 4.88], "d_band_centre_of_the_clean_site_from_the_fermi_level_eV": {"Ru": -1.81}, "other_relaxed_structures": [{"binding": "1 of its H is bonded to 1 Ru of the surface; its In is bonded to 1 O of the surface; 1 of its C is bonded to 1 Ru of the surface.", "closest_bonds": ["adsorbate H (which had bonds to 1 C) to surface Ru, 2.00 Å", "adsorbate In (which had bonds to 3 C) to surface O (which had bonds to 3 Ru), 2.34 Å"], "energy_from_the_same_zero_eV": -1.41}, {"binding": "Its In is bonded to 1 O of the surface.", "closest_bonds": ["adsorbate In (which had bonds to 3 C) to surface O (which had bonds to 3 Ru), 2.29 Å"], "energy_from_the_same_zero_eV": -1.36}], "structure": {"about": "In Å, from the slab's nearest atom, with z along the outward normal.", "cell_ang": [[10.788, 0.0, 0.0], [-5.394, 9.343, 0.0], [0.0, 0.0, 28.0]], "adsorbate": ["In -2.68 1.56 2.69", "C -2.57 3.74 3.03", "H -3.08 4.03 3.96", "H -3.10 4.29 2.23", "H -1.53 4.06 3.06", "C -0.85 0.37 3.04", "H -0.11 0.54 2.22", "H -1.09 -0.69 3.08", "H -0.33 0.67 3.95", "C -4.63 0.57 3.06", "H -4.61 -0.02 3.98", "H -5.42 1.31 3.11", "H -4.85 -0.16 2.25"], "nearest_atoms_of_the_slab": ["Ru 0.00 0.00 0.00", "Ru -2.69 4.66 0.00", "Ru -5.39 0.00 0.00", "O 0.03 3.11 1.19", "O -2.69 -1.58 1.19", "O -5.40 3.12 1.19", "Ru -1.41 2.30 0.05", "Ru -3.97 2.29 0.05", "Ru -2.69 0.07 0.05", "Ru 1.44 2.29 0.06", "Ru -5.40 4.76 0.06", "Ru -4.12 -2.39 0.06", "Ru 0.01 4.76 0.06", "Ru -1.26 -2.39 0.06", "Ru -6.82 2.29 0.06", "Ru 2.70 0.08 0.07", "Ru -4.12 6.96 0.07", "Ru -6.65 -2.39 0.07", "O 2.71 -1.56 1.20"]}}, "as_the_other_functionals_relaxed_it": {"rev-vdW-DF2": {"lattice_longer_by_percent": 0.5, "bond_from_its_In_to_Ru_ang": 3.04}, "vdW-DF2": {"lattice_longer_by_percent": 3.6, "binding": "Its In is near enough to the surface's Ru for a long or partial bond.", "distance_from_its_In_to_Ru_ang": 3.51}}, "orbital_levels_from_the_vacuum_eV": {"about": "An empty level within 1.2 eV of the vacuum is left out.", "r²SCAN+rVV10": {"free_adsorbate": {"highest_filled": -6.04, "lowest_empty": -1.29}}}, "runs_below": "They are those on the slab with its adsorbate, and any that ran out of memory. The references' had like inputs, and are left out with their warnings. The first steps were stopped after six on purpose, which the DFT code can call a failure.", "run_times": ["relaxations with a learned potential, and not DFT (81 atoms): 30 s on one shared H100.", "search for poses with the learned potential PET-MAD-S 1.6.0 and D3 (81 atoms): 585 s on 16 vCPUs (Intel Xeon).", "r²SCAN+rVV10 first steps from several poses in the DFT code, 4 runs (81 atoms): 417 to 977 s each on 8 vCPUs (AMD EPYC).", "r²SCAN+rVV10 relaxation, 5 runs (81 atoms): 91 to 547 s each on 8 vCPUs (AMD EPYC).", "r²SCAN+rVV10 single point, 5 runs (81 atoms): 375 to 746 s each on 8 vCPUs (AMD EPYC).", "rev-vdW-DF2 relaxation, 2 runs (81 atoms): 114 to 139 s each on 8 vCPUs (AMD EPYC).", "rev-vdW-DF2 single point, 2 runs (81 atoms): 93 to 95 s each on 8 vCPUs (AMD EPYC).", "vdW-DF2 relaxation, 2 runs (81 atoms): 303 to 508 s each on 8 vCPUs (AMD EPYC).", "vdW-DF2 single point, 2 runs (81 atoms): 99 to 166 s each on 8 vCPUs (AMD EPYC)."]}